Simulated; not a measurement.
{"title": "A matched pair for the selective deposition of Ru: Ru(dmpd)₂, with no inhibitor, on oxidised W and on SiO₂", "precursor": "Ru(dmpd)₂ [bis(2,4-dimethylpentadienyl)ruthenium]", "co-reactant": "H₂ [hydrogen]", "series": ["Selective deposition: Ru(dmpd)₂ [bis(2,4-dimethylpentadienyl)ruthenium], with no inhibitor, on two surfaces. The first is each member in turn, and the second is amorphous SiO₂ with 4.1 OH per nm²", "Selective deposition: each precursor, with no inhibitor, on two surfaces. The first is amorphous WO₃ with 4.1 OH per nm² (a model of tungsten's native oxide), and the second is amorphous SiO₂ with 4.1 OH per nm²"], "method": "Plane-wave PAW DFT, on periodic slabs. Learned potentials quenched any glass and proposed the poses and paths, and r²SCAN+rVV10 refined the lowest, so it gives the structures, bond lengths and charges. The other functionals' energies are single points on those structures, with hybrids only where the slab has a gap. A lower pose or path may exist, and only a few sorts of first reaction were searched.", "known_errors": "Such calculations failed our test of whether they predict a measured selectivity. A kinetic rule, which we fixed beforehand, turned their energies into a call of growth on one surface, on the other, or with no selectivity. It was right for 22 of 50 published cases (44%), where always saying “no selectivity” is right for 25. Of the 25 selective cases it got 6 and had 3 backwards, and it called 9 of the other 25 selective. Where all the functionals agreed it was right for 19 of 38. On 24 further cases it got 11, as does that same guess. This tests the slabs, the energies and that rule together, and says nothing of any one energy's accuracy. The simpler comparisons of rates that are given here weren't tested themselves, and neither they nor the methods' agreement should be read as a forecast of whether or where a film grows. Each surface is one small, ideal patch, which is taken to stay as it is. A rate is that of the most reactive site that was found, however scarce, so a face with few such sites can seem as reactive as one with many. Steps, grain boundaries, dirt, later reactions, the precursor's decomposition in the gas and the growth of nuclei are left out, so a ratio of first steps' rates isn't a film's selectivity. This method's transition states missed our check against measurements: r²SCAN+rVV10 put 18 of 19, mostly of small molecules on silicon and metals, lower against the gas than experiments do, and was off by 0.38 eV on average (76% of their mean size, or 3.7 decades in a rate at 250 °C), and rev-vdW-DF2 by 0.30 eV (59%). A second check judged r²SCAN+rVV10's mean errors by pass marks that we fixed beforehand. Its measurements are mostly of small molecules, and its desorptions mostly of weakly bound ones, near 200 K. The 55 free-energy barriers to desorption from metals were 22% off, mostly too high, which passes, but is no better than guessing one value for all (rev-vdW-DF2 was 30% off, mostly too low, and misses). Without Au and Ag r²SCAN+rVV10's error is 32%, which would miss. The 31 on bare oxides and graphite were 18% off, which passes (rev-vdW-DF2 was 29% off, and misses). The 20 prefactors of desorption were 1.5 decades off, mostly too high, which only just passes, but is no better than guessing one value for all. The 16 free-energy barriers to a first reaction on metals were 26% off, mostly too low, which misses (rev-vdW-DF2 was 26% off, mostly too low, and misses). The 14 free-energy barriers to a layer's decomposition on metals were 51% off, mostly too high, which misses, and is no better than guessing one value for all (rev-vdW-DF2 was 50% off, and misses). The worst was four times too high, in a perfect layer that left its fragments no free site, and 3 more layers gave no value. The 10 chances that a precursor reacts at a collision were 4.2 decades off, too high in 8, which misses, and is no better than guessing one value for all (rev-vdW-DF2 was 4.0 decades off, too high in 8, and misses). About half of those references are our estimates from the dose that saturates a face, whereas the calculation is for its best site. The 12 chances that H₂ or CH₄ reacts at a collision with a metal were 1.6 decades off, too high in 12, which passes (rev-vdW-DF2 was 1.0 decades off, too high in 10, and passes). The 43 full layers' densities were 27% off, which misses. On metals the outcome was right for 42 of 43 molecules that react on heating, and 18 of 27 that leave whole, which misses. Another 5 of its slowest cases hadn't ended. No rate was checked for a precursor of Mo, Ru or Hf, on a native oxide, or for any precursor on a layer. The SiO₂ slab isn't in its lowest form. The values here count from the slab as it was prepared, unless they say otherwise.", "definitions": "Energies are electronic ones, in eV, with no zero-point term. A binding energy, a top and a reaction energy count from the surface and the molecule apart, and are negative where they lie lower. A reaction's top is its highest saddle, or what stands in for one, and its products may lie higher still. Its barrier is that top above the whole molecule's bound state, as it's given. No barrier was searched between that state and the gas or a path's start, so the desorption barrier is taken as the binding's size. A reaction's values are those of the site where its path was followed, and its product may lie lower at another. A table of the fastest reaction's rates takes each method's own fastest at each temperature. A star marks what is bound to the surface, and ·H a molecule or ligand that has taken up a hydrogen.", "rates": {"about": "Rates are by transition-state theory, from each named method's energies on r²SCAN+rVV10's structures, with a value for each temperature. The spread is the range of the methods' logarithms. rev-vdW-DF2 and optB88-vdW are close kin, so their agreement shows little. Gases are ideal, with their translation, rigid rotation, symmetry number and spin. Calculated vibrations are r²SCAN+rVV10's harmonic ones, of the whole molecule and of the surface's light atoms that it engages. A small imaginary one counts as real, and any under 50 cm⁻¹ is raised to that. Estimated vibrations come from a rule of ours, which turns a gas's rigid motions into soft vibrations and is fitted to calculated ones, so their prefactors are only typical ones. On 919 calculated states, most of them outside that fit, it misses the free energy's thermal part by 12% on average (about 13-fold in a rate at 280 °C), and by far more with bulky ligands, so it's shifted to match a like calculated state where there is one. Every site is taken to cover 0.2 nm², to match the calculated one, to ignore its neighbours and to trap each molecule that strikes it while it's empty. Desorption follows from that by detailed balance. “At once” marks a constant over kT/h, about 10¹³ s⁻¹, where this theory fails and no spread is given. A reaction's rate is how fast an unreacted site is converted for good, if that were its only reaction. A product can fall back until its by-product leaves, or until a further step uses it up, which is assumed to take a second. Only the time that a site spends unreacted is counted, so a rate can exceed that step's. The rate includes the wait for a molecule, so it can't exceed the collisions, and methods that all reach that limit may still differ on the barrier. Tunnelling, other conformers and a weakly bound molecule's free gliding are left out, so the spread isn't the whole error. These are single steps on an ideal face, and not rates of growth.", "celsius": [150, 250, 350], "pressures_Pa": {"precursor": 10, "co-reactant": 100}}, "surfaces": {"oxidised W": {"is": "amorphous WO₃ with 4.1 OH per nm² (a model of tungsten's native oxide)", "note": "This is one patch of 1.5 nm² of one glass, whose sites differ from each other and from other patches'. All of its W is W(VI), where a real native oxide has lower oxides and the metal beneath it, which can take or give electrons.", "slab's_band_edges_from_the_vacuum_eV": {"r²SCAN+rVV10": {"highest_filled": -8.19, "lowest_empty": -5.36}, "HSE06-D3(BJ)": {"highest_filled": -8.97, "lowest_empty": -5.14}}}, "SiO₂": {"is": "amorphous SiO₂ with 4.1 OH per nm²", "note": "This is one patch of 1.5 nm² of one glass, whose sites differ from each other and from other patches'. It has strained small rings, and hollows about 5 Å deep.", "slab's_band_edges_from_the_vacuum_eV": {"r²SCAN+rVV10": {"highest_filled": -8.15, "lowest_empty": -1.93}, "HSE06-D3(BJ)": {"highest_filled": -9.09, "lowest_empty": -1.75}}}}, "precursor_on_the_clean_surfaces": {"SiO₂": {"cell": "1.45 nm², 101 atoms before the gas, 1×1 k-points and 540 eV", "whole_molecule": {"shortest_distances_Å": {"its Ru to the face's H": 2.83}, "bader_charge_of_the_bound_molecule_e": 0.08, "binding_energy_eV": {"r²SCAN+rVV10": -1.28, "rev-vdW-DF2": -1.14, "optB88-vdW": -1.51, "HSE06-D3(BJ)": -1.37, "ωB97M-V": -1.39, "spread": "0.37 eV (29%)"}, "vibrations": "calculated", "desorption": {"log10_prefactor_per_second_at_250_C": 18.0, "log10_rate_constant_per_second": {"r²SCAN+rVV10": [4.3, 6.9, 8.7], "rev-vdW-DF2": [5.9, 8.2, 9.8], "optB88-vdW": [1.6, 4.7, 6.8], "HSE06-D3(BJ)": [3.2, 6.0, 7.9], "ωB97M-V": [2.9, 5.8, 7.8], "spread": [4.3, 3.5, 3.0]}}}, "fastest_reaction_by_r²SCAN+rVV10_at_250_C": {"equation": "O–H* + Ru(dmpd)₂ → O–Ru(dmpd)* + Hdmpd", "doubts": ["Its top is the highest structure on the lowest way through all that DFT's search calculated, and may be no true saddle.", "Some of these results are doubtful; see the notes after them."], "sort": "exchange of its dmpd with the face's O–H", "lengths_at_its_top_Å": {"O–H, parting": 1.35, "H–C, forming": 1.41, "Ru–O, forming": 3.38}, "barrier_eV": {"r²SCAN+rVV10": 0.69, "rev-vdW-DF2": 0.67, "optB88-vdW": 0.67, "HSE06-D3(BJ)": 0.81, "ωB97M-V": 0.9, "spread": "0.23 eV (33%)"}, "top_eV": {"r²SCAN+rVV10": -0.59, "rev-vdW-DF2": -0.47, "optB88-vdW": -0.84, "HSE06-D3(BJ)": -0.56, "ωB97M-V": -0.5, "spread": "0.37 eV (63%)"}, "desorption_barrier_of_the_by_product_eV": {"r²SCAN+rVV10": 1.68, "rev-vdW-DF2": 1.51, "optB88-vdW": 1.65, "HSE06-D3(BJ)": 1.41, "ωB97M-V": 1.55, "spread": "0.27 eV (16%)"}, "vibrations": "calculated", "log10_prefactor_per_second_at_250_C": 12.4, "notes_on_the_results": {"doubts": ["An approximate top stands in for its transition state, so its rate is rough.", "Its rate has the by-product leave before the product takes its settled form. If the two go together, the reaction may last more readily than its rate says, by up to 1.1 decades in r²SCAN+rVV10 at 250 °C."]}}}}, "co_reactant_on_the_clean_surface": {"oxidised W": {"cell": "1.46 nm², 105 atoms before the gas, 1×1 k-points and 540 eV", "doubts": ["Some of these results are doubtful; see the notes after them."], "whole_molecule": {"shortest_distances_Å": {"its H to the face's H": 2.03}, "bader_charge_of_the_bound_molecule_e": 0.01, "binding_energy_eV": {"r²SCAN+rVV10": -0.1, "rev-vdW-DF2": -0.09, "optB88-vdW": -0.11, "HSE06-D3(BJ)": -0.12, "ωB97M-V": -0.1, "spread": "0.03 eV (30%)"}, "vibrations": "calculated", "desorption": {"log10_rate_constant_per_second": {"r²SCAN+rVV10": ["at once", "at once", "at once"], "rev-vdW-DF2": ["at once", "at once", "at once"], "optB88-vdW": ["at once", "at once", "at once"], "HSE06-D3(BJ)": [12.9, 13.0, 13.0], "ωB97M-V": ["at once", "at once", "at once"]}}}, "fastest_reaction_by_r²SCAN+rVV10_at_250_C": {"equation": "OH* + H₂ → H* + H₂O", "doubts": ["Some of these results are doubtful; see the notes after them."], "sort": "condensation of its H–H with the face's O–H group", "lengths_at_its_top_Å": {"H–H, parting": 0.91, "H–O, forming": 1.34, "W–H, forming": 1.92}, "barrier_eV": {"rev-vdW-DF2": 1.65, "optB88-vdW": 1.72, "HSE06-D3(BJ)": 1.66, "ωB97M-V": 1.85}, "top_eV": {"rev-vdW-DF2": 1.56, "optB88-vdW": 1.61, "HSE06-D3(BJ)": 1.53, "ωB97M-V": 1.75}, "reaction_energy_with_the_by_product_in_the_gas_eV": {"r²SCAN+rVV10": 1.24, "rev-vdW-DF2": 1.17, "optB88-vdW": 1.23, "HSE06-D3(BJ)": 0.98, "ωB97M-V": 1.02, "spread": "0.26 eV (21%)"}, "vibrations": "calculated and estimated", "notes_on_the_results": {"doubts": ["A constrained structure stands in for its transition state, so its rate is rough."]}}, "other_reactions": [{"equation": "H₂ → H* + H*", "r²SCAN+rVV10": {"top_eV": 1.65, "reaction_energy_eV": 0.95}, "notes_on_the_results": {"doubts": ["At 250 °C its product mostly falls back."]}}], "notes_on_the_results": {"doubts": ["D3's coefficients for W switch near these structures, by a step of about 0.12 eV for each such atom, so HSE06-D3(BJ)'s values are less sure."]}}}, "co_reactant_on_what_the_precursor_leaves_at_250_C": {"oxidised W": {"cell": "1.46 nm², 123 atoms before the gas, 1×1 k-points and 540 eV", "doubts": ["Some of these results are doubtful; see the notes after them."], "whole_molecule": {"shortest_distances_Å": {"its H to the face's Ru": 1.72}, "its_most_stretched_bond": "H–H, by 15%", "bader_charge_of_the_bound_molecule_e": 0.03, "binding_energy_eV": {"r²SCAN+rVV10": -0.55, "rev-vdW-DF2": -0.45, "optB88-vdW": -0.41, "HSE06-D3(BJ)": -0.59, "spread": "0.18 eV (33%)"}, "vibrations": "calculated", "desorption": {"log10_prefactor_per_second_at_250_C": 15.6, "log10_rate_constant_per_second": {"r²SCAN+rVV10": [10.3, 11.3, 12.0], "rev-vdW-DF2": [11.5, 12.3, 12.8], "optB88-vdW": [12.0, 12.7, "at once"], "HSE06-D3(BJ)": [9.9, 11.0, 11.7], "spread": [2.1, 1.7, null]}}}, "fastest_reaction_by_r²SCAN+rVV10_at_250_C": {"equation": "Ru(dmpd)* + H₂ → RuH* + Hdmpd", "doubts": ["Some of these results are doubtful; see the notes after them."], "sort": "transfer of its hydrogen to the fragment's dmpd", "lengths_at_its_top_Å": {"H–H, parting": 1.71, "H–C, forming": 1.63, "Ru–H, forming": 1.61}, "barrier_eV": {"r²SCAN+rVV10": 0.36, "rev-vdW-DF2": 0.33, "optB88-vdW": 0.36, "HSE06-D3(BJ)": 0.4, "spread": "0.07 eV (19%)"}, "top_eV": {"r²SCAN+rVV10": -0.2, "rev-vdW-DF2": -0.12, "optB88-vdW": -0.06, "HSE06-D3(BJ)": -0.19, "spread": "0.14 eV (70%)"}, "reaction_energy_with_the_by_product_in_the_gas_eV": {"r²SCAN+rVV10": 3.47, "rev-vdW-DF2": 3.38, "optB88-vdW": 3.39, "HSE06-D3(BJ)": 3.21, "spread": "0.26 eV (7%)"}, "the_same_with_the_product_settled_to_a_lower_form_which_the_rates_do_not_use_eV": {"r²SCAN+rVV10": 2.63, "rev-vdW-DF2": 2.85, "optB88-vdW": 2.87, "HSE06-D3(BJ)": 2.57, "spread": "0.30 eV (11%)"}, "desorption_barrier_of_the_by_product_eV": {"r²SCAN+rVV10": 3.85, "rev-vdW-DF2": 3.68, "optB88-vdW": 3.63, "HSE06-D3(BJ)": 3.61, "spread": "0.24 eV (6%)"}, "vibrations": "calculated", "log10_prefactor_per_second_at_250_C": 12.7, "notes_on_the_results": {"doubts": ["By r²SCAN+rVV10 at 250 °C its product mostly falls back, so its rate rests on the assumed further step, and would be higher if that is quicker."]}}, "log10_rate_of_the_fastest_reaction_per_site_per_second": {"r²SCAN+rVV10": [-6.9, -7.5, -7.9], "rev-vdW-DF2": [-7.9, -8.3, -8.6], "optB88-vdW": [-8.5, -8.8, -9.0], "HSE06-D3(BJ)": [-6.6, -7.2, -7.7], "spread": [1.9, 1.6, 1.3]}, "other_reactions": [{"equation": "Ru(dmpd)* + H₂ → RuH(dmpd)* + H*, with that H on an atom that held the fragment", "doubts": ["Where a top has no imaginary vibration, its softest one is taken as the reaction's.", "Some of these results are doubtful; see the notes after them."], "r²SCAN+rVV10": {"top_eV": 1.01, "reaction_energy_eV": 0.42}, "notes_on_the_results": {"doubts": ["At 250 °C its product mostly falls back.", "Its top has no imaginary vibration among the atoms that were moved, so it's very flat, or needs more of the face to move.", "Its reaction energy is that of a lower form of the product, to which no way was calculated."]}}], "notes_on_the_results": {"doubts": ["D3's coefficients for W switch near these structures, by a step of about 0.12 eV for each such atom, so HSE06-D3(BJ)'s values are less sure."]}}, "SiO₂": {"cell": "1.45 nm², 119 atoms before the gas, 1×1 k-points and 540 eV", "whole_molecule": {"shortest_distances_Å": {"its H to the face's Ru": 1.74}, "its_most_stretched_bond": "H–H, by 15%", "bader_charge_of_the_bound_molecule_e": -0.04, "binding_energy_eV": {"r²SCAN+rVV10": -0.6, "rev-vdW-DF2": -0.51, "optB88-vdW": -0.49, "HSE06-D3(BJ)": -0.58, "ωB97M-V": -0.62, "spread": "0.13 eV (22%)"}, "vibrations": "calculated", "desorption": {"log10_prefactor_per_second_at_250_C": 15.5, "log10_rate_constant_per_second": {"r²SCAN+rVV10": [9.6, 10.7, 11.5], "rev-vdW-DF2": [11.5, 12.2], "optB88-vdW": [10.8, 11.7, 12.3], "HSE06-D3(BJ)": [9.9, 10.9, 11.7], "ωB97M-V": [9.4, 11.4]}}}, "fastest_reaction_by_r²SCAN+rVV10_at_250_C": {"equation": "Ru(dmpd)* + H₂ → RuH* + Hdmpd", "doubts": ["Some of these results are doubtful; see the notes after them."], "sort": "transfer of its hydrogen to the fragment's dmpd", "lengths_at_its_top_Å": {"H–H, parting": 1.56, "H–C, forming": 1.7, "Ru–H, forming": 1.62}, "barrier_eV": {"r²SCAN+rVV10": 0.36, "rev-vdW-DF2": 0.4, "optB88-vdW": 0.42, "HSE06-D3(BJ)": 0.39, "ωB97M-V": 0.42, "spread": "0.06 eV (17%)"}, "top_eV": {"rev-vdW-DF2": -0.12, "optB88-vdW": -0.07, "HSE06-D3(BJ)": -0.18, "ωB97M-V": -0.2}, "reaction_energy_with_the_by_product_in_the_gas_eV": {"r²SCAN+rVV10": 2.47, "rev-vdW-DF2": 2.83, "optB88-vdW": 2.83, "HSE06-D3(BJ)": 2.21, "ωB97M-V": 2.01, "spread": "0.82 eV (33%)"}, "desorption_barrier_of_the_by_product_eV": {"r²SCAN+rVV10": 2.86, "rev-vdW-DF2": 3.07, "optB88-vdW": 3.05, "HSE06-D3(BJ)": 2.59, "ωB97M-V": 2.41, "spread": "0.66 eV (23%)"}, "vibrations": "calculated", "log10_prefactor_per_second_at_250_C": 13.2, "notes_on_the_results": {"doubts": ["By r²SCAN+rVV10 at 250 °C its product mostly falls back, so its rate rests on the assumed further step, and would be higher if that is quicker.", "The total spin changes on its way, and that crossing wasn't calculated."]}}, "log10_rate_of_the_fastest_reaction_per_site_per_second": {"r²SCAN+rVV10": [-6.2, -6.8, -7.3], "rev-vdW-DF2": [-8.4, -8.6], "optB88-vdW": [-8.3, -8.6, -8.8], "HSE06-D3(BJ)": [-6.4, -7.0, -7.0], "ωB97M-V": [-6.1, -6.8, -5.5]}, "other_reactions": [{"equation": "Ru(dmpd)* + H₂ → RuH(dmpd)* + H*, with that H on an atom that held the fragment", "r²SCAN+rVV10": {"top_eV": 0.13, "reaction_energy_eV": -0.13}, "notes_on_the_results": {"doubts": ["At 250 °C its product mostly falls back."]}}]}}, "comparison": {"about": "These are calculated steps on ideal slabs, and no forecast of whether or where a film grows, even where the methods agree. A rule that we built on such steps called 22 of 50 published cases of selective deposition rightly (44%), where always saying “no selectivity” gets 25. What follows comes from the same states as the rates above. The precursor's uptake is how often an empty site gains it for at least a second. Where the bound molecule stays that long, every collision is assumed to count, less any that a calculated saddle before that state turns back. Otherwise it's the collisions times the chance of its likeliest reaction that leaves its central atom there. It has a range where a product can fall back or carry that atom off, or where the whole molecule, if it ignored its neighbours, would fill most sites but leaves within a second, as the further step that uses that state up takes a second or no time. Where r²SCAN+rVV10 has a by-product leave within that second, its calculated exit is the further step, and gives no range.", "log10_of_the_precursor's_uptake_on_oxidised W_over_that_on_SiO₂": {"r²SCAN+rVV10": [9.6, 7.4, 5.9], "rev-vdW-DF2": [9.4, 7.2, 5.7], "optB88-vdW": ["0.0 to 6.0", 4.5, 3.5], "HSE06-D3(BJ)": ["0.0 to 7.7", 5.9, 4.7], "spread": [9.6, 2.9, 2.4]}, "at_250_C": "By r²SCAN+rVV10, on oxidised W the precursor is taken up by reacting (O–H* + Ru(dmpd)₂ → O–Ru(dmpd)* + Hdmpd), at about 10^4 s⁻¹. On SiO₂ the precursor is taken up by reacting (O–H* + Ru(dmpd)₂ → O–Ru(dmpd)* + Hdmpd), at very roughly 10^-3 s⁻¹. On SiO₂ the top is approximate, so the rate is rough. On SiO₂ that reaction may have an easier way than the one that is given, so the rate may be too low. Its calculated uptake is at least tenfold faster on oxidised W by all 4 methods."}}